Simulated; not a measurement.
{"formula": "MoP2O8", "space_group": "P2_12_12", "property": "Seebeck coefficient against doping and temperature", "of": {"carriers": "holes"}, "method": {"name": "Boltzmann equation at a constant relaxation time, on HSE06's bands with spin–orbit coupling, as our own script fitted them to its levels and r²SCAN's", "program": "The DFT code and BoltzTraP2 26.3.1", "known_error": "In our only tests with gaps over 1 eV in r²SCAN, on three oxides and TiCoSb, whose gaps reach 2.2 eV, it fell short of all 14 measured coefficients, typically by a third."}, "notes": ["BoltzTraP2 interpolated the bands from 45 k-points that symmetry leaves distinct, and misses further points near the edges by about 1 meV.", "Each mass is that of one parabolic band with as many holes and the same conductivity or Seebeck coefficient.", "The values without an axis are for grains of all orientations side by side.", "While one sign of carrier conducts, the coefficient depends on how the relaxation time changes with energy, and not on its length. The second set of values has scattering in proportion to the density of states, which in doped crystals missed measurements by more, nearly always falling short, and sometimes had the wrong sign.", "Doping only moves the Fermi level in the static crystal's bands, which is crude at 10²¹ per cm³. Phonon drag and polarons are left out, and whether the crystal can be so doped or so heated isn't calculated.", "The remaining notes are on the crystal's structure and ground state.", "In a wide-gap oxide of Ti, V, Nb, Ta, Mo or W, the gap in r²SCAN+rVV10 is typically 0 to 15% below the measured edge of absorption, by our tests."], "caution": "Some of these results are doubtful; see the notes after them.", "structure": {"cell": {"a": 4.89, "b": 7.315, "c": 7.616}, "sites": [["Mo", "2a", 0, 0, 0.2112], ["P", "4c", 0.2434, 0.8875, 0.6406], ["O", "2a", 0, 0, 0.7256], ["O", "2b", 0, 0.5, 0.2941], ["O", "4c", 0.2144, 0.8886, 0.0766], ["O", "4c", 0.2214, 0.8792, 0.4466], ["O", "4c", 0.2515, 0.2079, 0.2644]], "relaxed_in": "r²SCAN+rVV10", "starting_structure": "a calculated one from the Alexandria database"}, "values": {"net_doping_per_cm3": [1e+18, 1e+19, 1e+20, 1e+21], "seebeck_coefficient_microvolt_per_K": {"300 K": [770, 571, 373, 176], "600 K": [806, 608, 409, 207], "900 K": [825, 627, 429, 227]}, "seebeck_coefficient_with_scattering_by_density_of_states_microvolt_per_K": {"300 K": [714, 515, 317, 120], "600 K": [777, 579, 380, 178], "900 K": [811, 614, 415, 216]}, "seebeck_coefficient_by_axis_microvolt_per_K": {"a": {"300 K": [771, 573, 375, 178], "600 K": [807, 609, 410, 208], "900 K": [823, 625, 427, 225]}, "b": {"300 K": [762, 564, 366, 167], "600 K": [799, 601, 402, 199], "900 K": [821, 624, 425, 224]}, "c": {"300 K": [790, 592, 394, 201], "600 K": [822, 624, 425, 223], "900 K": [837, 639, 440, 239]}}, "conductivity_over_relaxation_time_1e18_per_ohm_m_s": {"300 K": [0.0006, 0.006, 0.059, 0.49], "600 K": [0.00024, 0.0024, 0.024, 0.22], "900 K": [0.00016, 0.0016, 0.015, 0.14]}, "conductivity_over_relaxation_time_by_axis_1e18_per_ohm_m_s": {"a": {"300 K": [0.00051, 0.0051, 0.05, 0.42], "600 K": [0.00021, 0.0021, 0.021, 0.19], "900 K": [0.00013, 0.0013, 0.013, 0.12]}, "b": {"300 K": [0.00098, 0.0098, 0.096, 0.79], "600 K": [0.00038, 0.0038, 0.037, 0.33], "900 K": [0.00023, 0.0023, 0.023, 0.21]}, "c": {"300 K": [0.00031, 0.0031, 0.03, 0.26], "600 K": [0.00015, 0.0015, 0.014, 0.13], "900 K": [9.9e-05, 0.00099, 0.0099, 0.093]}}, "fermi_level_below_the_valence_band_top_eV": {"300 K": [-0.19, -0.13, -0.07, -0.01], "600 K": [-0.44, -0.32, -0.2, -0.08], "900 K": [-0.69, -0.51, -0.33, -0.14]}, "conductivity_mass_in_electron_masses": {"300 K": [47, 47, 48, 58], "600 K": [120, 120, 120, 130], "900 K": [180, 180, 180, 200]}, "seebeck_mass_in_electron_masses": {"300 K": [8.5, 8.5, 8.4, 7.8], "600 K": [5.6, 5.6, 5.6, 5.1], "900 K": [4.3, 4.4, 4.3, 4.0]}, "highest_power_factor_over_relaxation_time_1e10_W_per_m_K2_s": {"300 K": 1.6, "600 K": 0.93, "900 K": 0.74}, "doping_at_that_power_factor_per_cm3": {"300 K": 7e+20, "600 K": 1e+21, "900 K": 1e+21}, "seebeck_coefficient_at_that_power_factor_microvolt_per_K": {"300 K": 202, "600 K": 207, "900 K": 227}, "gap_of_these_bands_eV": 5.19}, "ground_state": {"method": "r²SCAN+rVV10", "program": "dft", "energy_above_hull_meV_per_atom": 0, "magnetic_order": "none"}, "notes_on_the_results": {"notes": ["The holes are so heavy that they may hop rather than move in bands, which the calculation assumes.", "The bands are r²SCAN's, corrected by a fit to HSE06's own levels at 39 k-points. Near the edges the fit misses a point that is left out of it by about 2 meV, on average.", "The bands have a gap of 5.19 eV, against a gap of 3.96 eV in r²SCAN with spin–orbit coupling.", "Within 0.3 eV of their top, the valence bands have maxima at Γ (one valley) and at the zone-boundary point k = (0.5, 0.5, 0) (one valley, 0.05 eV lower). Here k is in the reciprocal axes of the conventional cell. Valleys with a barrier of under 15 meV between them count as one.", "The highest power factor is sought among the dopings of 10¹⁷ to 10²¹ per cm³ that give the coefficient the carriers' own sign, and leave the Fermi level within 0.5 eV of the gap. At 600 and 900 K it is still rising at one of those limits."]}, "run_times": {"this_property": ["r²SCAN single point, 2 runs (22 atoms): 15 s (54 k-points) and 35 s (144 k-points) on 4 vCPUs (AMD EPYC).", "r²SCAN single point with band energies (22 atoms, 54 k-points, bands at 69 k-points): 20 s on 16 vCPUs (AMD EPYC).", "r²SCAN single point with band energies, 2 runs (22 atoms, 54 k-points): 24 s (bands at 8 k-points) and 26 s (bands at 12 k-points) on 4 vCPUs (AMD EPYC).", "r²SCAN+SOC single point with band energies, 3 runs (22 atoms, 54 k-points): from 36 s (bands at 9 k-points) to 49 s (bands at 36 k-points) on 16 vCPUs (Intel Xeon), summing to 2.1 min.", "Gaussian-process model of a hybrid's correction to the bands, 3 runs: 1 to 2 s each on 4 vCPUs (AMD EPYC), summing to 4 s.", "HSE06+SOC single point with band energies, 2 runs (22 atoms, 16 k-points, light settings): 7.0 min (bands at 12 k-points) and 8.0 min (bands at 18 k-points) on 16 vCPUs (Intel Xeon).", "BoltzTraP2, band interpolation and Boltzmann transport (22 atoms, 34 bands, 45 irreducible k-points): 7 s on 4 vCPUs (AMD EPYC).", "BoltzTraP2, band interpolation and search for valleys (22 atoms, 34 bands, 45 irreducible k-points): 2 s on 4 vCPUs (AMD EPYC).", "Together these used 4.7 vCPU-hours."]}}